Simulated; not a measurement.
{"formula": "Cs2TlSb", "space_group": "P2_1/m", "property": "relaxed structure and formation energy", "method": {"name": "r²SCAN+rVV10", "program": "our DFT code"}, "notes": ["A learned potential took the relaxation's first steps, and DFT finished it. No distortion of lower symmetry was looked for, except any that an order of spins or orbitals brings, so the crystal may be unstable against one.", "The values with spin–orbit coupling rest on a further run, with no atom moved. All the others leave it out. In our tests on six compounds, our DFT code and VASP differed by 0.01 eV per atom on average in the coupling's effect on the formation energy.", "The hull is built from a list of measured and predicted phases of these elements, in the same method. Most of those were relaxed by a learned potential and then loosely by DFT, which in a few left the potential's cell as it was.", "Without spin–orbit coupling, which lowers free atoms of Tl, Pb, Bi and Po, the cohesive energy is too high.", "A label such as Cs1 counts that element's sites, in the structure's order.", "The formation energy is relative to bcc Cs, hcp Tl and rhombohedral Sb.", "Without spin–orbit coupling, a narrow gap in r²SCAN+rVV10 of a compound of Sb, Te, Hg or Tl can be too wide as well as too narrow."], "caution": "Some of these results are doubtful; see the notes after them.", "values": {"formation_energy_eV_per_atom": -0.469, "energy_above_hull_meV_per_atom": 23, "cohesive_energy_eV_per_atom": 2.15, "band_gap_eV": 0.55, "gap_is_direct": false, "least_direct_gap_eV": 0.59, "density_g_per_cm3": 5.13, "volume_Å3_per_atom": 47.86, "magnetic_order": "none", "formation_energy_with_spin_orbit_eV_per_atom": -0.488, "band_gap_with_spin_orbit_eV": 0.51, "least_direct_gap_with_spin_orbit_eV": 0.54, "dimensions_of_bonding": 3, "is_polar": false, "nearest_neighbours_Å": {"Tl–Sb": 3.0, "Cs–Sb": 3.85}, "neighbours": {"Cs1": "3 Sb (2 at 3.85 and 1 at 4.11 Å), 4 Tl (2 at 3.89, 1 at 4.15 and 1 at 4.16 Å) and 8 Cs at 4.67 to 4.81 Å", "Cs2": "4 Sb (2 at 3.87, 1 at 4.09 and 1 at 4.22 Å), 3 Tl (2 at 3.89 and 1 at 4.17 Å) and 6 Cs (2 at 4.59, 2 at 4.67 and 2 at 4.74 Å)", "Tl": "2 Sb at 3.00 Å (104° apart) and 7 Cs at 3.89 to 4.17 Å", "Sb": "2 Tl at 3.00 Å (104° apart) and 7 Cs at 3.85 to 4.22 Å"}, "lowest_mixture_of_other_formulas": [{"formula": "Cs6TlSb3", "space_group": "P2_1/m", "share_of_atoms": 0.833, "formation_energy_eV_per_atom": -0.585, "structure_is_by_analogy": true}, {"formula": "Tl", "share_of_atoms": 0.167}], "energy_above_that_mixture_meV_per_atom": 19}, "structure": {"cell": {"a": 7.74, "b": 4.738, "c": 11.042, "beta": 108.98}, "sites": [["Cs", "2e", 0.2152, 0.25, 0.4244], ["Cs", "2e", 0.7325, 0.25, 0.926], ["Tl", "2e", 0.6488, 0.25, 0.2801], ["Sb", "2e", 0.1569, 0.25, 0.7815]], "relaxed_in": "r²SCAN+rVV10", "before_relaxation": {"source": "a calculated one from the Alexandria database", "space_group": "P2_1/m", "cell": {"a": 7.875, "b": 4.858, "c": 11.283, "beta": 108.17}, "sites": [["Cs", "2e", 0.2072, 0.25, 0.4208], ["Cs", "2e", 0.7333, 0.25, 0.9317], ["Tl", "2e", 0.6478, 0.25, 0.2802], ["Sb", "2e", 0.1573, 0.25, 0.7804]]}}, "notes_on_the_results": {"notes": ["With a gap as narrow as this crystal's, r²SCAN+rVV10 can put the wrong valley lowest, as it does in Ge.", "The crystal lies 23 meV per atom above another structure of this formula, one built by analogy with a form of Cs₂PbSb, in space group Imm2. That structure has a formation energy of −0.492 eV per atom and 43.8 Å³ per atom, and is listed with 4 atoms in its primitive cell. On its own mesh of k-points, that structure's gap is 0.3 eV in r²SCAN+rVV10 (a full calculation, which looks between those k-points, may find it up to 1 eV narrower, or closed).", "The relaxed crystal is itself among the listed phases, one from Alexandria.", "No moments survive from a start with parallel spins.", "The band gap is indirect, from a point near k = (0.2, 0, −0.43) to a point near k = (0.28, 0, −0.17). At their nearest, the two edges' k-points lie 0.19 Å⁻¹ apart. The least direct gap lies at a point near k = (0.27, 0, −0.27). Here k is in the reciprocal axes of the conventional cell.", "Spin–orbit coupling changes the gap by at most a third, and on average narrows the direct gaps by under a third of the least one, so the bands are taken not to be inverted by it."], "on_the_method": {"known_error": "On compounds with a large volume per atom in our tests, it missed measured formation enthalpies by 0.06 eV per atom and volumes by 1.7% on average. Its competing phases and elements may have used any of our builds. Put on one zero, their energies agreed within 0.13 meV per atom in nine of ten, but about one magnetic run in fifty ended in another state."}}, "run_times": {"relaxation_and_ground_state": ["The learned potential PET-MAD, first guess at the structure, which DFT may not use (8 atoms): 13 s on 4 vCPUs (Intel Xeon).", "Our DFT code, r²SCAN+rVV10 single point, 2 runs (8 atoms): 8 s (36 k-points) and 15 s (24 k-points, spin-polarised) on 4 vCPUs (Intel Xeon).", "Our DFT code, r²SCAN+rVV10 relaxation, 2 runs (8 atoms): 10 s (50 k-points, 7 steps) and 14 s (96 k-points, 4 steps) on 16 vCPUs (Intel Xeon).", "Our DFT code, r²SCAN+rVV10 single point with band energies, 3 runs (8 atoms, 60 k-points): from 4 s (bands at 33 k-points) to 23 s (bands at 93 k-points) on 16 vCPUs, summing to 31 s.", "Our DFT code, r²SCAN+rVV10+SOC single point with band energies, 2 runs (8 atoms, 36 k-points): 11 s (bands at 13 k-points) and 12 s (with a search for the band edges over many further k-points) on 16 vCPUs (Intel Xeon).", "Together these used 23 vCPU-minutes."]}}